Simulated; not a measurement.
{"formula": "Sr2HfIrO6", "space_group": "C2/m", "property": "magnetic moments under pressure", "method": {"name": "r²SCAN, from cells of slightly less and more volume with the shape and atoms relaxed, at 0 K", "program": "The DFT code (and the DFT code for the ground state's spin–orbit coupling)", "known_error": "In our tests of r²SCAN on three strongly magnetic metals, the net moment's fall with pressure was within 12% of the measured one in two of them, but three times too small in YFe₂, and in 29 crystals whose d ln m/d ln V was 1 or more, another meta-GGA found no magnetic order in half, and typically differed by a factor of two in the rest."}, "notes": ["The values leave out spin–orbit coupling.", "The remaining notes are on the crystal's structure and ground state.", "Without a U, r²SCAN can turn an insulating oxide or halide with moments into a metal.", "The magnetic orders were compared without spin–orbit coupling, which is strong on Ir, and can change which is lowest.", "r²SCAN can give a metal moments that are too large, or that the real one lacks, and can choose the wrong order."], "caution": "Some of these results are doubtful; see the notes after them.", "values": {"log_moment_slope_with_log_volume": null, "hydrostatic_bulk_modulus_GPa": 183}, "structure": {"cell": {"a": 9.818, "b": 5.661, "c": 5.719, "beta": 125.49}, "sites": [["Sr", "4i", 0.2487, 0, 0.745], ["Hf", "2a", 0, 0, 0], ["Ir", "2d", 0, 0.5, 0.5], ["O", "4i", 0.2539, 0, 0.1982], ["O", "8j", 0.0294, 0.2536, 0.2825]], "relaxed_in": "r²SCAN", "starting_structure": "a calculated one, made by putting other elements into a structure from the Materials Project or the Crystallography Open Database and relaxing it with the learned potential PET-OMat"}, "ground_state": {"method": "r²SCAN", "program": "The DFT code, and the DFT code for spin–orbit coupling, in r²SCAN's locally collinear form", "energy_above_hull_meV_per_atom": 5, "magnetic_order": "ferromagnetic"}, "notes_on_the_results": {"notes": ["With 2% less and more volume (steps of 0.02 in ln V), and the shape and atoms relaxed, in the same magnetic order, the pressure changes by +3.80 and −3.50 GPa, which is a bulk modulus of 183 GPa. Each 1% of volume changes a by 0.33%, b by 0.39% and c by 0.25%, and the angles too.", "Its elastic constants didn't settle whether the structure is mechanically stable, and these results are for it with its symmetry kept.", "The remaining notes are on the crystal's structure and ground state.", "Spin–orbit coupling takes the ground state's largest spin moment from 0.46 to 0.04 μB.", "The run with the coupling was started afresh, and also from larger moments. The starts ended within 0.1 meV per atom of each other, and the first is given.", "With spin–orbit coupling, Ir's spin density can point many ways within each atom, and r²SCAN has no unique form for that. The run with it takes the locally collinear form, which follows the spin's direction at each point. The gap and Ir's spin can depend strongly on that choice, and on the code. The projected form, which is the DFT code's default and takes only the spin along one axis, tends to give narrower gaps, and the multicollinear form wider ones. None is known to be the most accurate."]}, "run_times": {"this_property": ["r²SCAN relaxation in a fixed cell, 7 runs (10 atoms, 700 k-points, spin-polarised): from 31 s (2 steps) to 75 s (4 steps) on 16 vCPUs (AMD EPYC), summing to 5.3 min."]}}